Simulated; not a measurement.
{"formula": "Li3Au3Zn2", "space_group": "Immm", "property": "optical response and colour of a metal", "method": {"name": "r²SCAN", "program": "dft", "known_error": "In our tests on 21 metals, its reflectance near 633 nm missed the measured one by 4 percentage points in the median, but by 19 to 28 in copper, TiN and AuAl₂, and in an earlier test by 38 in VN."}, "notes": ["The spectrum is that of independent particles, without local fields or spin–orbit coupling. The free electrons' damping isn't calculated, but taken as 0.1 eV. The transitions between bands are smeared by 0.1 eV, and their lifetimes, which would smooth peaks and dips, are left out.", "A reflectance is a flat surface's at normal incidence, and the colour is that of its mirror reflection in daylight. They and ε are means over polarisations. The film is free-standing and has that mean ε, and the sunlight is AM1.5G. The sphere is far smaller than the wavelength, and a value for a range is a mean over photon energy.", "r²SCAN puts the filled d bands of Au too high, so any transitions from them begin too low, in a true metal by some tenths of an eV.", "The lowest plasmon is taken as the first energy at which ε₁ rises through zero with an ε₂ under 2, or under 5 if that zero is sharp. The strongest peak of energy loss can lie far higher."], "structure": {"cell": {"a": 3.867, "b": 3.945, "c": 15.545}, "sites": [["Li", "2a", 0, 0, 0], ["Li", "4j", 0.5, 0, 0.3755], ["Au", "2c", 0.5, 0.5, 0], ["Au", "4j", 0.5, 0, 0.1323], ["Zn", "4i", 0, 0, 0.2514]], "relaxed_in": "r²SCAN", "starting_structure": "a calculated one from the Alexandria database"}, "values": {"unscreened_plasma_energy_of_free_electrons_eV": 6.78, "least_unscreened_plasma_energy_over_polarisations_eV": 6.23, "polarisation_of_plasmon_and_onset": "along b", "lowest_plasmon_eV": 8.0, "interband_onset_eV": null, "reflectance_percent": {"450 nm": 68, "550 nm": 75, "633 nm": 76, "650 nm": 76}, "permittivity_at_633_nm": {"ε1": -17, "ε2": 13}, "interband_ε2": {"0.5 eV": 57, "0.75 eV": 68, "1 eV": 53, "1.25 eV": 31, "1.5 eV": 19, "2 eV": 12, "3 eV": 7.0, "5 eV": 4.1}, "plasmonic_quality_−ε1/ε2_at_633_nm": 1.3, "colour_CIELAB": {"L*": 89, "a*": -1, "b*": 5, "C*": 5}, "sunlight_absorbed_by_an_opaque_piece_percent": 21, "daylight_through_a_10_nm_film_percent": 29, "width_of_hyperbolic_range_eV": 0.0, "absorption_of_a_small_sphere_in_water_um2_per_um3": {"400 to 700 nm": 19, "700 to 1350 nm": 2.7}, "mean_interband_ε2_from_800_to_2500_nm": 46}, "ground_state": {"method": "r²SCAN", "program": "dft", "energy_above_hull_meV_per_atom": 2, "magnetic_order": "none"}, "notes_on_the_results": {"notes": ["The free electrons' plasma energy is 6.78 eV (6.8 along a, 7.3 along b and 6.2 along c). The plasmon is given for light polarised along b, where the crystal conducts best. With the transitions between bands, the lowest plasmon lies at 8.00 eV, where that polarisation's ε₁ rises through zero and ε₂, with the free electrons' part, is 1.8. By axis, the lowest plasmons are: none under 8 eV (a zero at 4.78 eV is too damped) along a, 8.00 eV along b and none under 8 eV along c.", "For light polarised along b, the ε₂ of the transitions between bands is already over 1 at 0.3 eV, the lowest energy that is looked at, so no onset is given. A clear window, in which it stays under 1 just above the plasmon, is looked for only where the plasmon lies under 5 eV.", "At 633 nm, by axis, ε is −9.5 + 17i along a, −19 + 11i along b and −23 + 11i along c. Depending on the polarisation, it reflects 64% along a, 80% along b and 84% along c, a contrast of 20 points.", "The absorption of a small sphere of it in water has no strong, clear peak between 0.5 and 5 eV, but rises to 102 μm² per μm³ by 5 eV. The sphere's plasmon needs ε₁ near −3.5 and a small ε₂.", "From 4.79 eV to 5.12 eV, ε₁ is negative for one polarisation and positive for another. But to count as hyperbolic it has to be larger in size than ε₂ in both, and no such range is 0.05 eV wide. Within that stretch it comes nearest at 4.96 eV, where ε is 0.36 + 4.4i along a, −1.9 + 3.9i along b and −2.2 + 3.9i along c."]}, "run_times": {"this_property": ["r²SCAN single point with independent-particle optics (8 atoms, 512 k-points, 85 bands, k·p interpolation between the k-points): 77 s on 4 vCPUs (Intel Xeon)."]}}